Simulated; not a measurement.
{"formula": "ScNi4Au", "space_group": "F-43m", "property": "magnetic ordering temperature, exchange couplings and magnons", "method": {"name": "r²SCAN linear response, with a classical Monte Carlo", "program": "The DFT code and UppASD 6.0.2"}, "notes": ["The spins are turned slightly, with all the electrons free to relax, and the energy is mapped on E = −Σ J e·e over pairs of unit vectors, so a positive J favours parallel spins.", "The Curie–Weiss temperature is much rougher than an ordering temperature, and can have the wrong sign where couplings compete.", "A coupling's neighbours are the number of such pairs that an atom of its first site has, on average.", "The values leave out spin–orbit coupling."], "caution": "Some of these results are doubtful; see the notes after them.", "structure": {"cell": {"a": 6.764}, "sites": [["Sc", "4a", 0, 0, 0], ["Ni", "16e", 0.6246, 0.6246, 0.6246], ["Au", "4c", 0.25, 0.25, 0.25]], "relaxed_in": "r²SCAN", "starting_structure": "a calculated one from the Materials Project"}, "values": {"curie_temperature_K": 113, "mean_field_temperature_K": 198, "curie_weiss_temperature_K": 198, "model_keeps_the_order": true, "magnon_bandwidth_meV": 518, "mean_spins_with_what_they_induce_μB": {"Ni": 0.31}, "chief_couplings": [{"pair": "Ni–Ni", "distance_Å": 2.38, "neighbours": 3, "J_meV": 9.4}, {"pair": "Ni–Ni", "distance_Å": 2.4, "neighbours": 3, "J_meV": 6.9}, {"pair": "Ni–Ni", "distance_Å": 4.14, "neighbours": 12, "J_meV": 1.0}, {"pair": "Ni–Ni", "distance_Å": 4.78, "neighbours": 6, "J_meV": -1.4}, {"pair": "Ni–Ni", "distance_Å": 4.78, "neighbours": 6, "J_meV": 0.0}, {"pair": "Ni–Ni", "distance_Å": 6.33, "neighbours": 12, "J_meV": 0.29}, {"pair": "Ni–Ni", "distance_Å": 6.33, "neighbours": 12, "J_meV": 0.1}, {"pair": "Ni–Ni", "distance_Å": 7.17, "neighbours": 6, "J_meV": -1.0}, {"pair": "Ni–Ni", "distance_Å": 7.17, "neighbours": 6, "J_meV": 0.4}, {"pair": "Ni–Ni", "distance_Å": 7.17, "neighbours": 6, "J_meV": -0.1}]}, "ground_state": {"method": "r²SCAN", "program": "dft", "energy_above_hull_meV_per_atom": 0, "magnetic_order": "ferromagnetic", "kind_of_order_is_decided_in_this_method": false}, "notes_on_the_results": {"notes": ["In this calculation it is a metal. The moment on Sc (0.13 μB) counts as induced, and not as a spin. Induced moments are by Hirshfeld's partitioning.", "All of one atom's couplings add up to: Ni +51.2 meV. The model fades them out between 12 and 24 Å, and each sum is of the faded ones, though the chief couplings are given whole.", "In the model this order is stable against every small turn, so no spiral, canting or other order lies lower. But the DFT code, with all the couplings that its k-mesh gives and none faded out, warned that the order is unstable. So it is doubtful that the order holds, though the model keeps it.", "Moments this small change their size as they turn, which the model leaves out, so the temperatures may be wrong by a factor of two or more. Couplings that oppose this order cancel 34% of those that favour it. The Monte Carlo's figure is sensitive to errors in that share.", "The magnons are from linear spin-wave theory without anisotropy, and the stiffness D of ħω = Dq² is 30 meV Å². That is an exchange stiffness A of 0.19 pJ/m. But the long waves depend too much on distant couplings for that to be given as a value. The higher magnons would be broadened by the electrons' spin flips. The model holds these small moments at a fixed size, so its magnons may be far off.", "The response is on a k-mesh of 1,331 points, with a smearing of 0.1 eV.", "A metal's distant couplings converge slowly. In our test on 142 metals of up to 16 atoms, by the force theorem, a k-mesh 1.5 times as fine, with the couplings faded out by 36 Å, changed the mean-field temperature by a median 1%. It changed those stiffnesses and magnon speeds that we would give as values by a median 3%, and one in ten by over 14%, and it reversed the order's stability against small turns in 9 of the metals.", "The remaining notes are on the crystal's structure and ground state.", "The magnetic order is undecided, since the lowest states are too close to rank with confidence. DFT often gives a metal weak moments that the real one lacks, so this one's may not be real."]}, "run_times": {"this_property": ["r²SCAN single point (6 atoms, 6×6×6 k-mesh, spin-polarised, light settings): 6 s on 4 vCPUs (AMD EPYC).", "r²SCAN single point with exchange couplings (6 atoms, 11×11×11 k-mesh, spin-polarised): 13 min on 8 vCPUs (Intel Xeon).", "UppASD, classical Heisenberg Monte Carlo temperature scan with the model's ground state and spin waves (4 spins and 6,008 couplings per cell, supercells of some thousands of spins): 8.4 min on 4 vCPUs (Intel Xeon).", "Together these used 2.2 vCPU-hours."]}}